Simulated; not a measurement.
{"conductor": "Mo (bcc)", "grain_boundary": "asymmetric 35.4° boundary (1 -4 1)/(-11 -4 5) (Σ27)", "guest": "C", "series": ["One C atom in each repeat of the asymmetric 35.4° boundary (1 -4 1)/(-11 -4 5) (Σ27) of Mo (bcc)"], "method_of_the_energies": "Plane-wave PAW DFT in our DFT code, at 0 K, without vibrations or spin–orbit coupling. The periodic cell has 250 atoms, and two boundaries about 16 Å apart, which an inversion makes alike. r²SCAN relaxed its atoms (to 0.015 eV/Å, on a coarser mesh, and without the program's test for saddles) and its third vector. The energies are single points on a mesh of 16 k-points in the whole zone, in a single layer along the normal, with a Gaussian smearing of 0.15 eV extrapolated to none, and with the search for lower electronic states on. Those in PBEsol and RPBE are on r²SCAN's structures, scaled evenly to each method's own bulk volume. The plane waves fade out smoothly around 540 eV in r²SCAN, 510 eV in PBEsol and 510 eV in RPBE. The segregation energy is the cost of moving the guest to the boundary from the perfect crystal, so a negative one favours the boundary. In the perfect crystal the guest has the lowest of 2 forms that r²SCAN relaxed, in holes that a learned potential proposed or in an atom's place. That cell is fixed, and has 144 sites and 64 k-points. Any of the host's atoms that are gained or lost count at the bulk's energy. The clean boundary has the same cutoffs and k-points.", "method_of_the_resistance": "Landauer transmission at zero bias between two semi-infinite perfect crystals, from plane-wave PAW DFT in our DFT code, in r²SCAN, PBEsol and LAK (the meta-GGA of Lebeda, Aschebrock and Kümmel), all on one structure. The junction's potential comes from a slab of 367 atoms, with about 15 Å or more of each crystal, k-points that span 38 Å or more, a Gaussian smearing of 0.1 eV and no search for lower electronic states. Each crystal's potential comes from a bulk run of its own. The plane waves fade out smoothly around 540 eV in r²SCAN, 510 eV in PBEsol and 570 eV in LAK. The conductance per area, G, is averaged over the electrons' energies at 300 K, with the atoms at rest, and is summed over 42 inequivalent k-points in r²SCAN, on a fixed mesh of 10×8. With G₁ and G₂ the perfect crystals' ballistic conductances, the specific resistance is 1/G − (1/G₁ + 1/G₂)/2, a formula that takes the arriving electrons' directions to be randomised. 1 fΩ m² is 10⁻¹⁵ Ω m². The junction is one boundary of the periodic cell, cut midway to the next on each side, and not relaxed again. The program's second, refined self-consistent run was left out.", "structure_found_by": "The clean boundary is the lowest that r²SCAN relaxed after a search on learned potentials. The learned potential PET-MAD relaxed one C atom in each of 211 of the boundary's holes, which gave 67 unlike sites that lie within 4 Å of its plane and beside a disturbed atom. This series takes that potential's three lowest, and others spread evenly over its ranks. This one was number 50 from the lowest, and r²SCAN relaxed it, with no annealing. The guests repeat with the cell.", "tests": "For three lone O and C atoms at such boundaries in Ru and Cu, finer meshes at the boundary changed the segregation energy by at most 0.025 eV (2.5%). A finer sum over k-points, with 15 Å of each crystal in place of 11, changed the added resistance by at most 3% of itself. Thicker grains weren't tested with a guest. Without one, grains about 1.7 times as thick changed the resistance by 7% in MoSi2, by 4% in Cu and by under 2% in seven other conductors. On 15 ordered grain boundaries in 11 conductors, 25 Å of each crystal in the slab changed the resistance by at most 0.5%. As a second code, SIESTA with TBtrans repeated 21 of our smaller general boundaries and faults in PBEsol, on the same structures and by the same formula. Of those, 9 had guests, and all were drawn at random. Our DFT code's whole resistance differed from SIESTA's by a median 0.9%, and by at most 19%.", "lab_check": "We found no usable measurement of what a known amount of an impurity adds to a boundary's resistance. On elemental metals' clean boundaries this method missed its lab check, as in earlier studies, since real polycrystals resisted up to several times as much. These energies haven't been compared with measurements.", "geometry": {"chosen": "At random, from the boundaries with unlike planes on the two sides that fit a small periodic cell, are turned by over 15° and lie over 10° from a symmetric one, leaving out those near Σ3 to Σ11. It stands for a general boundary, but isn't a draw from a real film's.", "lower grain": {"plane": "(1 -4 1)", "along_x": "[-1 -1 -3]"}, "upper grain": {"plane": "(-11 -4 5)", "along_x": "[-1 -1 -3]"}, "disorientation_deg": 35.4, "that_smallest_equivalent_rotation's_axis_from_the_boundary's_normal_deg": 18, "sigma": 27, "largest_strain_of_either_grain_in_the_plane_percent": 0.0, "r²SCAN_lattice_constants_A": [3.151, 3.151, 3.151]}, "guests_per_nm2": 0.79, "segregation_energy_eV": {"r²SCAN": -0.32, "PBEsol": -0.35, "RPBE": -0.3}, "resistance": {"r²SCAN": {"specific_resistance_fOhm_m2": 1.0, "conductance_per_fOhm_m2": 0.5479, "perfect_crystal's_ballistic_conductance_per_fOhm_m2": {"lower grain": 1.23, "upper grain": 1.21}, "percent_of_channels_reflected": {"lower grain": 55.4, "upper grain": 54.7}, "percent_that_must_reflect_for_want_of_a_channel_at_the_same_wavevector_of_this_cell": {"lower grain": 3.0, "upper grain": 2.0}, "change_in_the_resistance_on_every_other_k_point_percent": -0.2}, "PBEsol": {"specific_resistance_fOhm_m2": 0.959, "conductance_per_fOhm_m2": 0.5704, "perfect_crystal's_ballistic_conductance_per_fOhm_m2": {"lower grain": 1.27, "upper grain": 1.25}, "percent_of_channels_reflected": {"lower grain": 55.0, "upper grain": 54.4}, "percent_that_must_reflect_for_want_of_a_channel_at_the_same_wavevector_of_this_cell": {"lower grain": 3.0, "upper grain": 2.0}, "change_in_the_resistance_on_every_other_k_point_percent": 0.3}, "LAK": {"specific_resistance_fOhm_m2": 1.07, "conductance_per_fOhm_m2": 0.5212, "perfect_crystal's_ballistic_conductance_per_fOhm_m2": {"lower grain": 1.19, "upper grain": 1.16}, "percent_of_channels_reflected": {"lower grain": 56.1, "upper grain": 55.2}, "percent_that_must_reflect_for_want_of_a_channel_at_the_same_wavevector_of_this_cell": {"lower grain": 4.0, "upper grain": 2.0}, "change_in_the_resistance_on_every_other_k_point_percent": -0.5}}, "its_range_across_methods_as_percent_of_their_mean": 10.7, "resistivity_that_one_such_boundary_across_a_line_every_10_nm_would_add_uOhm_cm": {"r²SCAN": 10.0, "PBEsol": 9.59, "LAK": 10.7}, "the_clean_boundary": {"r²SCAN_energy_J_m2": 2.17, "specific_resistance_fOhm_m2": {"r²SCAN": 0.944, "PBEsol": 0.908, "LAK": 0.996}}, "added_resistance": {"fOhm_m2": {"r²SCAN": 0.061, "PBEsol": 0.051, "LAK": 0.072}, "as_percent_of_the_clean": {"r²SCAN": 6.4, "PBEsol": 5.6, "LAK": 7.2}, "agreement": "Every method has the resistance rise.", "fOhm_m2_on_every_other_k_point": {"r²SCAN": 0.06, "PBEsol": 0.052, "LAK": 0.071}}, "the_boundary": {"about": "In r²SCAN, against the perfect crystal with as many atoms. An atom is disturbed if its dozen or so nearest neighbours lie, as a root mean square, over 0.27 Å from their places on either side. Those counts, the distances and the holes are of the host's atoms alone. A guest's neighbours reach to 1.25 times its shortest bond to another element, allowing for the atoms' sizes.", "guests": [{"height_over_the_boundary's_plane_A": 3.1, "neighbours_A": [["Mo", 1.97], ["Mo", 1.98], ["Mo", 2.14], ["Mo", 2.16], ["Mo", 2.18], ["Mo", 2.18]], "Voronoi_volume_A3": 9.3, "Bader_charge_e": -1.55}], "the_guest_in_the_bulk": {"sort": "an added atom", "neighbours_A": [["Mo", 1.95], ["Mo", 1.95], ["Mo", 2.18], ["Mo", 2.18], ["Mo", 2.18], ["Mo", 2.18]], "Voronoi_volume_A3": 9.2, "Bader_charge_e": -1.56}, "farthest_that_a_host_atom_moved_A": 0.44, "with_the_guests": {"repeat's_area_A2": 126.3, "excess_volume_A3_per_A2": 0.26, "disturbed_atoms_per_nm2": 30.1, "thickness_of_their_layer_A": 6.4, "change_in_pairs_within_3.8_A_per_nm2": {"Mo–Mo": -9.5}, "shortest_distances_A": {"Mo–Mo": {"here": 2.41, "in_the_bulk": 2.73}}, "roomiest_hole's_distance_to_its_atoms_A": {"here": 2.28, "in_the_bulk": 1.76}}, "clean": {"repeat's_area_A2": 126.3, "excess_volume_A3_per_A2": 0.23, "disturbed_atoms_per_nm2": 28.5, "thickness_of_their_layer_A": 4.8, "change_in_pairs_within_3.8_A_per_nm2": {"Mo–Mo": -9.5}, "shortest_distances_A": {"Mo–Mo": {"here": 2.41, "in_the_bulk": 2.73}}, "roomiest_hole's_distance_to_its_atoms_A": {"here": 2.3, "in_the_bulk": 1.76}}}, "structure": {"repeat_in_the_plane_A": [[10.4499, 0.0, 0.0], [0.475, 12.0915, 0.0]], "lower_crystal": {"fills_the_heights_below_A": 0.0, "vectors_A": [[-1.9, -4.0305, 0.0], [5.225, 0.0, 0.0], [-2.85, -1.1196, 0.7426]], "atoms_A": [["Mo", 2.612, 8.621, -0.371]]}, "atoms_between_A": [["Mo", 8.323, 3.477, 0.33], ["Mo", 3.099, 3.474, 0.333], ["Mo", 6.885, 11.53, 0.378], ["Mo", 1.662, 11.53, 0.379], ["Mo", 10.202, 7.496, 0.4], ["Mo", 4.979, 7.494, 0.403], ["Mo", 0.25, 2.352, 1.086], ["Mo", 5.475, 2.352, 1.086], ["Mo", 7.353, 6.386, 1.132], ["Mo", 2.129, 6.385, 1.133], ["Mo", 9.257, 10.401, 1.152], ["Mo", 4.035, 10.399, 1.16], ["Mo", 7.839, 1.23, 1.819], ["Mo", 2.616, 1.23, 1.824], ["Mo", 9.727, 5.268, 1.835], ["Mo", 4.504, 5.269, 1.838], ["Mo", 1.173, 9.284, 1.897], ["Mo", 6.397, 9.285, 1.901], ["Mo", 6.883, 4.156, 2.541], ["Mo", 1.66, 4.156, 2.545], ["Mo", 10.218, 0.109, 2.595], ["Mo", 4.992, 0.11, 2.595], ["Mo", 8.761, 8.165, 2.645], ["Mo", 3.541, 8.168, 2.653], ["Mo", 9.277, 3.04, 3.279], ["Mo", 4.052, 3.041, 3.283], ["Mo", 7.83, 11.073, 3.348], ["Mo", 2.606, 11.073, 3.351], ["Mo", 0.674, 7.052, 3.375], ["Mo", 5.898, 7.054, 3.384], ["Mo", 1.253, 1.907, 4.027], ["Mo", 6.479, 1.907, 4.033], ["Mo", 8.271, 5.963, 4.096], ["Mo", 3.047, 5.956, 4.101], ["Mo", 10.206, 9.93, 4.124], ["Mo", 4.985, 9.931, 4.153], ["Mo", 8.822, 0.805, 4.758], ["Mo", 3.595, 0.805, 4.763], ["Mo", 0.178, 4.827, 4.773], ["Mo", 5.405, 4.827, 4.782], ["Mo", 2.077, 8.777, 4.896], ["Mo", 7.294, 8.786, 4.914], ["Mo", 7.867, 3.861, 5.431], ["Mo", 2.647, 3.861, 5.447], ["Mo", 6.464, 11.775, 5.529], ["Mo", 1.243, 11.761, 5.539], ["Mo", 9.643, 7.64, 5.693], ["Mo", 4.43, 7.636, 5.707], ["Mo", 10.407, 2.57, 6.116], ["Mo", 5.177, 2.556, 6.121], ["Mo", 8.701, 10.518, 6.23], ["Mo", 3.461, 10.5, 6.247], ["Mo", 1.369, 6.348, 6.425], ["Mo", 6.597, 6.341, 6.435], ["Mo", 2.601, 2.1, 7.097], ["Mo", 7.869, 2.131, 7.122], ["Mo", 0.76, 9.609, 7.213], ["Mo", 6.059, 9.729, 7.318], ["Mo", 9.6, 0.157, 7.524], ["Mo", 9.192, 5.104, 7.543], ["Mo", 4.35, 0.149, 7.549], ["Mo", 4.026, 5.137, 7.58], ["Mo", 2.785, 7.83, 7.771], ["Mo", 8.006, 7.847, 7.779], ["Mo", 10.509, 2.972, 8.5], ["Mo", 5.305, 2.932, 8.506], ["Mo", 6.692, 0.448, 8.571], ["Mo", 1.477, 0.406, 8.634], ["Mo", 10.269, 7.793, 8.849], ["Mo", 8.583, 10.319, 8.891], ["Mo", 5.047, 7.93, 8.91], ["Mo", 3.443, 10.306, 8.92], ["Mo", 6.412, 5.662, 9.131], ["Mo", 1.214, 5.64, 9.135], ["Mo", 2.539, 3.434, 9.471], ["Mo", 7.729, 3.394, 9.516], ["Mo", 0.509, 10.445, 9.856], ["Mo", 9.161, 1.056, 9.899], ["Mo", 3.897, 1.11, 9.899], ["Mo", 5.804, 10.812, 10.06], ["Mo", 7.258, 8.501, 10.271], ["Mo", 2.098, 8.444, 10.281], ["Mo", 8.728, 6.233, 10.408], ["Mo", 3.539, 6.231, 10.422], ["C", 0.564, 0.121, 10.574], ["Mo", 10.093, 4.007, 10.774], ["Mo", 4.901, 3.968, 10.783], ["Mo", 6.322, 1.578, 11.064], ["Mo", 1.182, 1.904, 11.141], ["Mo", 8.183, 11.344, 11.303], ["Mo", 2.919, 11.376, 11.307], ["Mo", 9.625, 8.992, 11.513], ["Mo", 4.44, 9.042, 11.521], ["Mo", 0.642, 6.74, 11.719], ["Mo", 5.869, 6.749, 11.722], ["Mo", 7.268, 4.455, 11.986], ["Mo", 2.08, 4.53, 12.008], ["Mo", 8.687, 2.163, 12.281], ["Mo", 3.507, 2.168, 12.302], ["Mo", 10.591, 11.893, 12.491], ["Mo", 5.364, 11.895, 12.536], ["Mo", 1.565, 9.554, 12.746], ["Mo", 6.79, 9.577, 12.767], ["Mo", 8.223, 7.264, 12.981], ["Mo", 3.02, 7.284, 12.995], ["Mo", 9.651, 4.998, 13.238], ["Mo", 4.439, 4.994, 13.242], ["Mo", 5.856, 2.665, 13.507], ["Mo", 0.609, 2.7, 13.546], ["Mo", 7.279, 0.336, 13.758], ["Mo", 2.046, 0.36, 13.771], ["Mo", 3.938, 10.115, 13.991], ["Mo", 9.17, 10.097, 14.002], ["Mo", 5.377, 7.805, 14.239], ["Mo", 10.601, 7.802, 14.242], ["Mo", 6.805, 5.507, 14.475], ["Mo", 1.579, 5.515, 14.485], ["Mo", 8.21, 3.199, 14.738], ["Mo", 3.005, 3.208, 14.746], ["Mo", 4.425, 0.867, 14.987], ["Mo", 9.641, 0.868, 14.993], ["Mo", 1.095, 10.647, 15.222], ["Mo", 6.329, 10.638, 15.231], ["Mo", 2.515, 8.333, 15.48], ["Mo", 7.748, 8.328, 15.489]], "upper_crystal": {"fills_the_heights_above_A": 15.607, "vectors_A": [[-5.225, 0.0, 0.0], [-0.475, -12.0915, 0.0], [1.425, -2.3138, 0.2475]], "atoms_A": [["Mo", 7.748, 8.337, 15.483]]}}, "run_times": ["relaxations of the guest in the boundary's holes, on the learned potential PET-MAD (250 atoms): 528 s on 32 vCPUs (AMD EPYC).", "r²SCAN relaxation of the boundary with its guest, in our DFT code (250 atoms): 19 s on one H200.", "r²SCAN single points of the grains' perfect crystals, in our DFT code, 2 runs (1 atoms): 8 to 16 s each on one H200.", "r²SCAN relaxation of the clean boundary, in our DFT code (248 atoms): 13 s on one H200.", "relaxations of the guest in the perfect crystal's holes, on the learned potential PET-MAD (145 atoms): 44 s on 32 vCPUs (AMD EPYC).", "r²SCAN relaxation of the guest in the perfect crystal, in our DFT code, 2 runs (144 to 145 atoms): 14 to 24 s each on one H200.", "r²SCAN single point of the perfect supercell, in our DFT code, 2 runs (144 atoms): 8 to 79 s each on one H200.", "r²SCAN single point of the guest in the perfect crystal, in our DFT code (145 atoms): 89 s on one H200.", "PBEsol relaxation of the bulk, in our DFT code (1 atoms): 7 s on 16 vCPUs (AMD EPYC).", "PBEsol single point of the guest in the perfect crystal, in our DFT code (145 atoms): 55 s on one H200.", "PBEsol single point of the perfect supercell, in our DFT code (144 atoms): 38 s on one H200.", "RPBE relaxation of the bulk, in our DFT code (1 atoms): 9 s on 16 vCPUs (AMD EPYC).", "RPBE single point of the guest in the perfect crystal, in our DFT code (145 atoms): 60 s on one H100.", "RPBE single point of the perfect supercell, in our DFT code (144 atoms): 38 s on one H200.", "r²SCAN single point of the bicrystal with its guests, in our DFT code (250 atoms): 187 s on one H200.", "PBEsol single point of the bicrystal with its guests, in our DFT code (250 atoms): 99 s on one H200.", "PBEsol single points of the grains' perfect crystals, in our DFT code (1 atoms): 12 s on one H200.", "RPBE single point of the bicrystal with its guests, in our DFT code (250 atoms): 98 s on one H200.", "RPBE single points of the grains' perfect crystals, in our DFT code (1 atoms): 26 s on one H200.", "r²SCAN single point of the bicrystal, in our DFT code (248 atoms): 186 s on one H200.", "PBEsol single point of the bicrystal, in our DFT code (248 atoms): 91 s on one H200.", "RPBE single point of the bicrystal, in our DFT code (248 atoms): 102 s on one H200.", "r²SCAN transmission in our DFT code, 2 runs (366 to 367 atoms): 325 to 341 s each on one H200.", "PBEsol transmission in our DFT code, 2 runs (366 to 367 atoms): 312 to 330 s each on one H200.", "LAK transmission in our DFT code, 2 runs (366 to 367 atoms): 380 to 398 s each on one H200.", "r²SCAN relaxation of the boundary with its guests taken out again, in our DFT code (248 atoms): 19 s on one H200."]}